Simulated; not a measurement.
{"formula": "V2OF5", "space_group": "P1", "property": "magnetic ground state among collinear orders", "method": {"name": "r²SCAN+U (U = 1 eV on V)", "program": "dft", "known_error": "On oxides and halides with a U in our tests, it told rightly whether a magnet has a net moment or is an antiferromagnet in 158 of 184, missed measured ordered moments by 0.3 μB on average, and gave an order to 10 of 11 that really have none. Its competing phases and elements may have used any of our builds. Put on one zero, their energies agreed within 0.13 meV per atom in nine of ten, but about one magnetic run in fifty ended in another state."}, "notes": ["The moments are spins alone, and a site's is that within a sphere whose radius is about 0.4 of its atom's shortest bond.", "A label such as V1 counts that element's sites, in the structure's order.", "In our tests on five chlorides and bromides, the gap in r²SCAN with a U was up to 1.5 eV too narrow. We have tested no fluoride, whose gap may be several eV too narrow."], "caution": "Some of these results are doubtful; see the notes after them.", "values": {"magnetic_order": "ferromagnetic", "kind_of_order_is_decided_in_this_method": true, "net_moment_μB_per_formula_unit": 3.0, "magnetisation_T": 0.35, "site_moments_μB": {"V1": 0.87, "V2": 0.89, "V3": 1.45, "V4": 1.45, "V5": 1.45, "V6": 0.88, "O1": -0.18, "O2": -0.18, "O3": -0.18}, "list_of_orders": [{"order": "parallel spins", "energy_meV_per_magnetic_atom": 0}, {"order": "spins opposed in none of the V2–V5 pairs at 3.49 Å, none of the V3–V6 pairs at 3.51 Å, none of the V1–V4 pairs at 3.52 Å, none of the V2–V3 pairs at 3.69 Å, all of the V1–V2 pairs at 3.70 Å and none of the V1–V6 pairs at 3.70 Å", "energy_meV_per_magnetic_atom": 0.6}, {"order": "spins opposed in none of the V2–V5 pairs at 3.49 Å, none of the V3–V6 pairs at 3.51 Å, none of the V1–V4 pairs at 3.52 Å, none of the V2–V3 pairs at 3.69 Å, none of the V1–V2 pairs at 3.70 Å and all of the V1–V6 pairs at 3.70 Å", "energy_meV_per_magnetic_atom": 0.7}, {"order": "spins opposed in none of the V2–V5 pairs at 3.49 Å, none of the V3–V6 pairs at 3.51 Å, none of the V1–V4 pairs at 3.52 Å, none of the V2–V3 pairs at 3.69 Å, all of the V1–V2 pairs at 3.70 Å and all of the V1–V6 pairs at 3.70 Å", "energy_meV_per_magnetic_atom": 1.2}, {"order": "spins opposed in all of the V2–V5 pairs at 3.49 Å, all of the V3–V6 pairs at 3.51 Å, all of the V1–V4 pairs at 3.52 Å, all of the V2–V3 pairs at 3.69 Å, all of the V1–V2 pairs at 3.70 Å and all of the V1–V6 pairs at 3.70 Å", "energy_meV_per_magnetic_atom": 55}]}, "structure": {"cell": {"a": 5.105, "b": 5.292, "c": 11.549, "alpha": 99.9, "beta": 102.48, "gamma": 90.26}, "sites": [["V", "1a", 0, 0, 0], ["V", "1a", 0.1305, 0.1648, 0.3324], ["V", "1a", 0.3171, 0.3588, 0.6627], ["V", "1a", 0.479, 0.525, 0.9968], ["V", "1a", 0.649, 0.6924, 0.3313], ["V", "1a", 0.8002, 0.8356, 0.6673], ["O", "1a", 0.1896, 0.7552, 0.0229], ["O", "1a", 0.6312, 0.5897, 0.6895], ["O", "1a", 0.9615, 0.9197, 0.3551], ["F", "1a", 0.005, 0.9521, 0.829], ["F", "1a", 0.1014, 0.644, 0.6275], ["F", "1a", 0.294, 0.4405, 0.8291], ["F", "1a", 0.302, 0.2437, 0.0335], ["F", "1a", 0.3235, 0.4644, 0.2995], ["F", "1a", 0.3374, 0.2698, 0.4962], ["F", "1a", 0.4297, 0.9737, 0.2911], ["F", "1a", 0.5306, 0.0785, 0.7004], ["F", "1a", 0.6237, 0.7873, 0.4957], ["F", "1a", 0.6585, 0.8101, 0.9601], ["F", "1a", 0.6661, 0.6056, 0.1631], ["F", "1a", 0.7725, 0.2988, 0.964], ["F", "1a", 0.8635, 0.411, 0.3683], ["F", "1a", 0.9555, 0.1186, 0.162], ["F", "1a", 0.9899, 0.1318, 0.6294]], "relaxed_in": "r²SCAN+U (U = 1 eV on V)", "starting_structure": "a calculated one from the Materials Project"}, "ground_state": {"method": "r²SCAN+U", "program": "dft", "energy_above_hull_meV_per_atom": 6}, "notes_on_the_results": {"notes": ["By their coarse meshes of k-points, the list's energies can be several meV off.", "The crystal lies 6 meV per atom above another structure of this formula, one from the Materials Project in space group P3_2.", "The pairs that O or F bridges at over 140° are V–O–V at 3.51 Å (155°); and V–F–V at 3.64 to 3.85 Å (142 to 151°).", "This is the lowest state found from 47 collinear starts. The list's distances and energies, per V, are from rougher runs with fewer k-points, on the structure relaxed from parallel spins. An order that turns over less often, as with two layers up and two down, or unevenly, as with one spin in four, lies closer to parallel spins, at +0.6 meV per V in the rougher runs, but isn't counted as the best other state. At least one more order whose period is longer than the shortest in its direction lies closer too, and isn't counted either. The list leaves out further states, from +0.8 up.", "The electrons with a U may settle in several states, and this is the lowest that a search found in this cell."]}}